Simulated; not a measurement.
{"material": "P-3m1 Co₂AlSi₂(01-11) on Fd-3m HfMo₂(100)", "family": "joints between two conductors", "design": {"substrate": "HfMo2", "film": "Co2AlSi2", "fit": 1}, "method": "One abrupt interface between two stoichiometric slabs in vacuum, at 0 K, with the film strained to the substrate. Indices are on the axes of each space group's standard setting. Each crystal was relaxed beforehand in r²SCAN+rVV10 in VASP. The learned potential PET-MAD ranked its faces and endings, and with D3 chose the arrangement, and but for magnetic metals and some other magnets set the film's thinning and inner displacements and each slab's far face, which DFT holds as they are. r²SCAN+rVV10 in our DFT code (PAW, 480 eV, dipole correction) relaxed up to 6 Å on each side of the interface, and the same atoms of each slab alone, for up to three pairs of endings. The values are those of the pair with the highest work of separation less the cost of its two cuts, which is the potential's less what the bare slabs gain in DFT.", "check_against_measurements": {"summary": "The works were compared with published values for 30 pairs. The 6 pairs of solid elements, whose values rest on estimated surface energies, were 0.27 J/m² off (root mean square), but the 24 of a metal on a carbide, nitride or boride, mostly measured as liquid drops and then raised by 28% (the median by which the solid metals' calculated surface energies exceed their liquids' measured surface tensions), were 1.3 J/m² too high on average, and their differences hardly beat predicting none (1.15 against 1.26 J/m²). The work functions of 41 faces, nearly all of elements, were 0.31 eV off, and 0.11 eV too low on average. Works between other compounds, and the distance, are unchecked. About a fifth of the library was added after this comparison: most of its magnets, ordered alloys and semimetals, every crystal of over 24 atoms, and those with Pr, Nd or a noble gas.", "properties": {"work of separation": {"bar": "missed, with an error in a change of 1.18 J/m², against a bar of 0.45 and 1.44 for predicting no change", "least_change_taken_as_resolved": "1.45 J/m²"}, "contact potential": {"bar": "missed, with an error in a change of 0.41 eV, against a bar of 0.30 and 0.82 for predicting no change", "least_change_taken_as_resolved": "0.45 eV"}}}, "warnings": ["Nothing tests how far the two crystals would react in time, or whether this interface could be grown. Other faces, endings or oxygen contents can give very different values."], "caution": "Some of these results are doubtful; see the notes after them.", "substrate": {"formula": "HfMo2", "space_group": "Fd-3m", "lattice_lengths_A": [7.535, 7.535, 7.535], "face": "(100)", "cells_in_the_ending": 1, "outer_planes_before_relaxing": "Mo₂, Hf at 0.9 Å, Mo₂ at 1.9 Å, Hf at 2.8 Å", "on_the_relaxed_bare_face": "each element's outermost atom lies at a depth of 0.0 Å for Mo and 0.9 Å for Hf", "bare_work_function_eV": 3.77}, "film": {"formula": "Co2AlSi2", "space_group": "P-3m1", "lattice_lengths_A": [3.884, 3.884, 4.58], "face": "(01-11)", "cells_in_the_ending": 1, "outer_planes_before_relaxing": "Si, Co at 0.4 Å, Al at 0.9 Å, Co at 1.3 Å", "on_the_relaxed_bare_face": "each element's outermost atom lies at a depth of 0.0 Å for Si, 0.2 Å for Co and 0.3 Å for Al", "note": "The lattice lengths are the unstrained crystal's, and the bare levels the strained film's.", "bare_work_function_eV": 4.64}, "fit": "4 cells of Co₂AlSi₂(01-11) on 3 of HfMo₂(100), with [2-1-10] along [001], in 85.2 Å² and 163 atoms; the film is strained by −0.5% and −3.0% in the plane and +1.3% along its normal", "values": {"work_of_separation_J_per_m2": 4.3, "shortest_distance_across_A": 2.38, "contact_potential_eV": 0.87}, "standard_errors": {}, "definitions": {"work_of_separation_J_per_m2": "The energy to part the interface into two relaxed slabs, with the film still strained.", "shortest_distance_across_A": "The shortest distance between an atom of the substrate and one of the film.", "contact_potential_eV": "The film's work function less the substrate's, on the bare faces that join."}, "search": ["the learned potential PET-MAD, with D3's dispersion, relaxed 32 placings of 3 pairs of endings, and has a work of separation of 4.56 J/m² for this one", "HfMo₂ ends, before relaxing and in one cell of its face, in Mo₂, Hf at 0.9 Å, Mo₂ at 1.9 Å, Hf at 2.8 Å", "Co₂AlSi₂ ends, before relaxing and in one cell of its face, in Si, Co at 0.4 Å, Al at 0.9 Å, Co at 1.3 Å"], "other_endings": ["in the same DFT with HfMo₂ ending in Hf, Mo₂ at 0.9 Å, Hf at 1.9 Å, Mo₂ at 2.8 Å, which ranks 0.13 J/m² behind: contact potential +0.92 eV and work of separation 4.15 J/m², with a bare work function of 3.72 eV for HfMo₂ and Co–Hf nearest across (its joined cell's furthest atom, of Al, moved 0.92 Å)", "in the same DFT with HfMo₂ ending in Mo, Hf at 0.9 Å, Mo₂ at 1.9 Å, Hf at 2.8 Å (the cut goes through a plane of Mo₂, and leaves it partly filled, with Mo), which ranks 0.17 J/m² behind: contact potential +0.95 eV and work of separation 4.40 J/m², with a bare work function of 3.69 eV for HfMo₂ and Si–Mo nearest across (its joined cell's furthest atom, of Mo, moved 2.64 Å; less sure, for a rearranged joined cell and a rearranged bare slab)"], "bonding": "shortest distance across 2.38 Å (Si–Mo, the film's atom first); contacts within 1.17 times their covalent radii and 0.7 Å of both atoms' shortest: Si–Mo 17.6 per nm² at 2.38–2.92 Å, Co–Mo 16.4 per nm² at 2.44–3.15 Å, Al–Mo 10.6 per nm² at 2.58–2.92 Å, Si–Hf 5.9 per nm² at 2.72–3.00 Å, Co–Hf 3.5 per nm² at 2.91–3.33 Å, Al–Hf 3.5 per nm² at 2.97–3.23 Å", "structure": {"cell_A": [[5.328, 5.328, 0.0], [-10.656, 5.328, 0.0], [0.0, 0.0, 40.32]], "symbols": "Hf Mo Mo Hf Mo Mo Hf Mo Mo Hf Mo Mo Hf Mo Mo Hf Mo Mo Hf Mo Mo Hf Mo Mo Hf Mo Mo Hf Mo Mo Hf Mo Mo Hf Mo Mo Hf Mo Mo Hf Mo Mo Hf Mo Mo Hf Mo Mo Hf Mo Mo Hf Mo Mo Hf Mo Mo Hf Mo Mo Hf Mo Mo Si Co Al Co Si Si Co Al Co Si Si Co Al Co Si Si Co Al Co Si Si Co Al Co Si Si Co Al Co Si Si Co Al Co Si Si Co Al Co Si Si Co Al Co Si Si Co Al Co Si Si Co Al Co Si Si Co Al Co Si Si Co Al Co Si Si Co Al Co Si Si Co Al Co Si Si Co Al Co Si Si Co Al Co Si Si Co Al Co Si Si Co Al Co Si Si Co Al Co Si", "substrate_atoms": 63, "positions_from_the_learned_potential_A": [[-5.3, 8.0, 7.4], [-2.67, 6.59, 8.14], [-7.98, 4.07, 8.14], [-5.32, 5.33, 9.07], [-3.99, 7.99, 9.99], [-1.32, 7.99, 9.98], [-2.66, 5.33, 10.9], [-5.33, 9.32, 11.84], [-5.33, 6.66, 11.84], [-2.66, 7.99, 12.77], [-1.33, 5.33, 13.72], [-4.0, 5.33, 13.72], [-5.35, 8.0, 14.64], [-2.69, 6.63, 15.53], [-8.0, 4.02, 15.53], [-5.33, 5.35, 16.51], [-4.02, 7.96, 17.36], [-1.38, 8.04, 17.26], [-2.66, 5.28, 18.35], [-5.04, 9.28, 19.4], [-5.04, 6.58, 19.53], [0.02, 2.67, 7.4], [-7.99, 6.59, 8.14], [2.67, 4.07, 8.14], [-10.65, 5.33, 9.07], [1.34, 2.66, 9.99], [-6.65, 7.99, 9.98], [-7.99, 5.33, 10.9], [0.0, 4.0, 11.84], [0.0, 1.33, 11.84], [2.66, 2.66, 12.77], [-6.66, 5.33, 13.72], [-9.32, 5.33, 13.72], [-0.0, 2.66, 14.65], [-7.99, 6.72, 15.62], [2.68, 4.01, 15.65], [-5.35, 10.63, 16.51], [1.36, 2.69, 17.5], [-6.63, 7.99, 17.63], [-8.04, 5.32, 18.27], [0.11, 4.09, 19.37], [-0.11, 1.22, 19.19], [-5.3, 2.67, 7.4], [2.66, 6.59, 8.14], [-2.66, 4.07, 8.14], [0.01, 5.33, 9.07], [-3.99, 2.66, 9.99], [-1.32, 2.66, 9.98], [2.67, 5.33, 10.9], [-5.33, 4.0, 11.84], [0.0, 6.66, 11.84], [-2.66, 2.66, 12.77], [4.0, 5.33, 13.72], [1.33, 5.33, 13.72], [-5.3, 2.67, 14.63], [2.66, 6.62, 15.62], [-2.66, 3.95, 15.63], [0.01, 5.32, 16.49], [-3.97, 2.68, 17.52], [-1.33, 2.65, 17.48], [2.69, 5.27, 18.61], [-5.58, 4.16, 19.3], [-0.2, 6.75, 19.01], [-0.24, 7.08, 32.92], [-3.38, 2.23, 32.64], [1.62, 5.22, 32.55], [3.74, 5.76, 31.77], [-4.64, 3.49, 31.34], [-2.93, 1.78, 30.43], [2.01, 4.83, 30.01], [4.23, 5.28, 29.52], [-4.19, 3.03, 29.04], [0.76, 6.08, 28.66], [2.47, 4.38, 27.69], [-0.58, 7.42, 27.27], [-3.68, 2.53, 26.8], [1.21, 5.63, 26.32], [3.49, 6.0, 25.9], [-0.13, 6.95, 24.94], [-3.16, 2.01, 24.53], [1.71, 5.1, 24.02], [3.93, 5.57, 23.56], [-4.41, 3.29, 23.2], [-2.62, 1.69, 22.28], [2.19, 4.4, 21.76], [1.89, 2.47, 20.32], [-3.99, 2.77, 20.86], [0.99, 5.93, 20.92], [-5.56, 9.75, 32.92], [-8.7, 4.89, 32.64], [-3.71, 7.89, 32.55], [-1.59, 8.43, 31.77], [0.68, 0.83, 31.34], [-8.26, 4.44, 30.43], [-3.32, 7.5, 30.01], [-1.1, 7.94, 29.52], [-9.52, 5.7, 29.04], [-4.57, 8.74, 28.66], [-2.86, 7.04, 27.69], [4.75, 4.75, 27.27], [-9.01, 5.19, 26.8], [-4.12, 8.29, 26.32], [-1.84, 8.67, 25.9], [-5.46, 9.63, 24.93], [-8.51, 4.67, 24.56], [-3.61, 7.77, 24.06], [-1.4, 8.22, 23.6], [-9.77, 5.96, 23.17], [-8.12, 4.21, 22.29], [-3.18, 7.32, 21.72], [-3.54, 5.01, 21.2], [-9.28, 5.56, 20.96], [-2.65, 7.95, 19.54], [-2.9, 4.42, 32.92], [-0.71, 4.89, 32.64], [-1.05, 2.56, 32.55], [1.08, 3.1, 31.77], [-1.98, 6.16, 31.34], [-0.27, 4.44, 30.43], [-0.66, 2.17, 30.01], [1.56, 2.61, 29.52], [-1.52, 5.7, 29.04], [-1.91, 3.42, 28.66], [-0.2, 1.71, 27.69], [-3.25, 4.75, 27.27], [-1.02, 5.19, 26.8], [-1.46, 2.96, 26.32], [0.83, 3.34, 25.9], [-2.79, 4.31, 24.96], [-0.52, 4.69, 24.56], [-0.9, 2.43, 24.08], [1.29, 2.85, 23.59], [-1.82, 5.94, 23.16], [-0.13, 4.2, 22.31], [-0.35, 2.04, 21.69], [4.32, 5.12, 21.28], [-1.34, 5.48, 20.94], [-1.94, 2.93, 20.13], [-8.23, 7.08, 32.92], [-6.04, 7.55, 32.64], [-6.38, 5.22, 32.55], [-4.25, 5.76, 31.77], [3.35, 3.49, 31.34], [-5.59, 7.11, 30.43], [-5.98, 4.83, 30.01], [-3.77, 5.28, 29.52], [-6.85, 8.36, 29.04], [-7.23, 6.08, 28.66], [-5.53, 4.38, 27.69], [2.08, 2.09, 27.27], [-6.35, 7.85, 26.8], [-6.78, 5.63, 26.32], [-4.5, 6.0, 25.9], [-8.13, 6.96, 24.95], [-5.84, 7.35, 24.55], [-6.29, 5.13, 24.08], [-4.04, 5.55, 23.6], [-7.1, 8.58, 23.15], [-5.38, 6.93, 22.29], [-5.7, 4.6, 21.9], [-0.91, 7.74, 21.38], [-6.61, 8.11, 20.87], [-7.12, 5.84, 20.76]], "relaxed_positions_A": [[-5.3, 8.0, 7.4], [-2.67, 6.59, 8.14], [-7.98, 4.07, 8.14], [-5.32, 5.33, 9.07], [-3.99, 7.99, 9.99], [-1.32, 7.99, 9.98], [-2.66, 5.33, 10.9], [-5.33, 9.32, 11.84], [-5.33, 6.66, 11.84], [-2.66, 7.99, 12.77], [-1.33, 5.33, 13.72], [-4.0, 5.33, 13.72], [-5.36, 7.99, 14.65], [-2.68, 6.62, 15.55], [-8.0, 4.02, 15.54], [-5.32, 5.34, 16.55], [-4.03, 7.95, 17.37], [-1.36, 8.04, 17.29], [-2.68, 5.25, 18.41], [-5.07, 9.27, 19.42], [-5.04, 6.61, 19.57], [0.02, 2.67, 7.4], [-7.99, 6.59, 8.14], [2.67, 4.07, 8.14], [-10.65, 5.33, 9.07], [1.34, 2.66, 9.99], [-6.65, 7.99, 9.98], [-7.99, 5.33, 10.9], [0.0, 4.0, 11.84], [0.0, 1.33, 11.84], [2.66, 2.66, 12.77], [-6.66, 5.33, 13.72], [-9.32, 5.33, 13.72], [0.0, 2.66, 14.66], [-7.98, 6.7, 15.61], [2.68, 4.0, 15.64], [-5.36, 10.62, 16.52], [1.34, 2.67, 17.51], [-6.62, 7.98, 17.62], [-8.03, 5.34, 18.29], [0.1, 4.09, 19.44], [-0.09, 1.19, 19.2], [-5.3, 2.67, 7.4], [2.66, 6.59, 8.14], [-2.66, 4.07, 8.14], [0.01, 5.33, 9.07], [-3.99, 2.66, 9.99], [-1.32, 2.66, 9.98], [2.67, 5.33, 10.9], [-5.33, 4.0, 11.84], [0.0, 6.66, 11.84], [-2.66, 2.66, 12.77], [4.0, 5.33, 13.72], [1.33, 5.33, 13.72], [-5.3, 2.66, 14.64], [2.66, 6.64, 15.62], [-2.66, 3.96, 15.62], [0.02, 5.31, 16.54], [-3.97, 2.67, 17.53], [-1.31, 2.66, 17.51], [2.68, 5.23, 18.61], [-5.58, 4.18, 19.33], [-0.2, 6.73, 19.08], [-0.23, 7.1, 32.99], [-3.37, 2.24, 32.71], [1.62, 5.24, 32.62], [3.75, 5.78, 31.84], [-4.64, 3.51, 31.41], [-2.93, 1.79, 30.5], [2.01, 4.85, 30.08], [4.23, 5.29, 29.59], [-4.18, 3.05, 29.11], [0.76, 6.1, 28.72], [2.47, 4.39, 27.76], [-0.58, 7.43, 27.34], [-3.68, 2.54, 26.86], [1.21, 5.64, 26.39], [3.49, 6.02, 25.97], [-0.13, 6.98, 25.0], [-3.16, 2.04, 24.59], [1.72, 5.12, 24.08], [3.92, 5.59, 23.58], [-4.42, 3.3, 23.26], [-2.6, 1.76, 22.33], [2.17, 4.36, 21.78], [1.91, 2.45, 20.3], [-3.98, 2.77, 20.86], [1.04, 5.93, 20.95], [-5.56, 9.76, 32.99], [-8.7, 4.9, 32.71], [-3.71, 7.9, 32.62], [-1.58, 8.44, 31.84], [0.69, 0.84, 31.41], [-8.25, 4.46, 30.5], [-3.32, 7.51, 30.08], [-1.1, 7.96, 29.59], [-9.51, 5.71, 29.11], [-4.57, 8.76, 28.72], [-2.86, 7.05, 27.76], [4.75, 4.77, 27.34], [-9.01, 5.2, 26.86], [-4.12, 8.3, 26.39], [-1.83, 8.68, 25.97], [-5.47, 9.66, 24.99], [-8.51, 4.69, 24.62], [-3.61, 7.78, 24.12], [-1.4, 8.23, 23.63], [-9.76, 5.96, 23.21], [-8.12, 4.23, 22.36], [-3.2, 7.34, 21.72], [-3.54, 5.01, 21.24], [-9.28, 5.55, 20.98], [-2.66, 7.94, 19.55], [-2.9, 4.43, 32.99], [-0.71, 4.9, 32.71], [-1.04, 2.58, 32.62], [1.08, 3.11, 31.84], [-1.98, 6.17, 31.41], [-0.26, 4.46, 30.5], [-0.65, 2.18, 30.08], [1.57, 2.63, 29.59], [-1.52, 5.71, 29.11], [-1.9, 3.43, 28.72], [-0.2, 1.73, 27.76], [-3.24, 4.77, 27.34], [-1.02, 5.2, 26.86], [-1.45, 2.98, 26.39], [0.83, 3.35, 25.97], [-2.79, 4.33, 25.01], [-0.51, 4.7, 24.61], [-0.9, 2.44, 24.15], [1.28, 2.87, 23.63], [-1.81, 5.95, 23.22], [-0.13, 4.21, 22.35], [-0.34, 2.05, 21.72], [4.3, 5.13, 21.3], [-1.33, 5.49, 20.97], [-1.94, 2.89, 20.11], [-8.22, 7.1, 32.99], [-6.04, 7.57, 32.71], [-6.37, 5.24, 32.62], [-4.25, 5.78, 31.84], [3.35, 3.51, 31.41], [-5.59, 7.12, 30.5], [-5.98, 4.85, 30.08], [-3.76, 5.29, 29.59], [-6.85, 8.38, 29.11], [-7.23, 6.1, 28.72], [-5.52, 4.39, 27.76], [2.09, 2.1, 27.34], [-6.34, 7.87, 26.86], [-6.78, 5.64, 26.39], [-4.5, 6.02, 25.97], [-8.14, 6.98, 25.02], [-5.84, 7.37, 24.6], [-6.28, 5.14, 24.14], [-4.04, 5.58, 23.62], [-7.1, 8.6, 23.21], [-5.39, 6.94, 22.33], [-5.69, 4.61, 21.93], [-0.91, 7.76, 21.41], [-6.62, 8.12, 20.92], [-7.12, 5.85, 20.81]], "largest_force_eV_per_A": 0.047}, "notes_on_the_results": {"warnings": ["The joined cell has rearranged, moving an atom of Si in Co₂AlSi₂ by 2.0 Å, and another search could end elsewhere.", "The crystals have begun to react or mix, and the values include that. These atoms have lost at least half of their shortest bonds to their own crystal, and are bonded to the other: 1 Si of Co₂AlSi₂ (from Co to Mo)."]}, "run_times": ["structure search with the learned potential PET-MAD and D3 (163 atoms): 358 s on 16 vCPUs (AMD EPYC).", "r²SCAN+rVV10 relaxation of a slab in our DFT code, 9 runs (63 to 163 atoms): 84 to 1,824 s each on 16 vCPUs (AMD EPYC, Intel Xeon).", "r²SCAN+rVV10 single point of a slab in our DFT code, 3 runs (163 atoms): 333 to 557 s each on 60 vCPUs (AMD EPYC, Intel Xeon).", "r²SCAN+rVV10 single point of a slab in our DFT code, 4 runs (63 to 100 atoms): 130 to 175 s each on 16 vCPUs (AMD EPYC, Intel Xeon)."]}